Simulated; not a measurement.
{"material": "A monolayer of SnSe, of SnS's type, at −4% biaxial strain", "series": ["A monolayer of SnSe: the biaxial strain changes"], "method": "Plane-wave PAW DFT in VASP, with static nuclei and a dipole correction, for a free-standing layer. It's relaxed in r²SCAN+rVV10 at 500 eV and 10×10 k-points, and everything is relaxed again in each of r²SCAN, PBEsol and LDA. The strain is from each method's own relaxed lattice (positive is tensile), and is held. No larger cell was tried, so an antipolar or other form could lie lower. HSE06 gives single points on the r²SCAN+rVV10 structures, at 350 eV and 8×8 k-points. Levels are generalised Kohn–Sham ones, on the mesh and the lines of symmetry, or for HSE06 on its mesh and at the main method's edges and valleys. Spin–orbit coupling is left out unless it's named, and starts with spin were tried in r²SCAN+rVV10. The layer's type of structure is assumed, and it may never have been made in that form. The polar form is tested by shaking it and relaxing it again without symmetry, in one cell. A reversal is the same in every cell, on the polar form's lattice. Its path is a climbing-image elastic band without symmetry, by way of the lowest of several forms that lie midway between the polarities. Any other of those that lies under that band's top gets a band too, and the lowest top, to within 1%, is the barrier. It's tested for a lower way beside it, by its curvatures or, if it's a midway form, by a shake. HSE06's barrier is only the highest of its energies at the summits and wells of r²SCAN+rVV10's path, and not its own saddle's. Real layers switch by nuclei and moving walls, so the barrier gives no coercive field or Curie temperature. The FFT grids are set by hand, so that compared runs share them, and VASP warns wherever one is under its accurate size.", "definitions": "The layer has two puckered planes, in a rectangular cell of 4 atoms. Its polar shift is the metals' along x (armchair), against the chalcogens that they face across the layer. The polarisation is the dipole per area, from Berry phases on the straight way from no shift, and the effective charge is a metal's share of that dipole over the shift. The barrier is the top of the path over the polar form, with that form's lattice held.", "known_errors": ["Against measurements, r²SCAN+rVV10's mean absolute error, as a share of their mean, is 0.4% for lattice constants (16 values; 8% in changes between like cases, with 15 of 16 the right way; mark met); 21% for polar displacements in the types of NbOI₂ and CuInP₂S₆ (8 values, mostly too low; 33% in changes between like cases, with 5 of 5 the right way; mark missed); 5% for the metals' pairing in NbOI₂'s type (3 values, mostly too high; 16% in changes between like cases, with 3 of 3 the right way; mark met); and it's right on whether one cell is polar, antipolar or centred for 17 of 17 compounds (mark met). The marks are our own, and were set beforehand. Nearly all those measurements are of bulk crystals, and some at room temperature. They don't include the lattices of SnS, SnSe, GeS or GeSe, on which the methods differ far more.", "Polarisations and barriers weren't checked against measurements. In an early sample of these monolayers, r²SCAN+rVV10's barriers differ from the RPA's by 4.6% (4 cases, mostly above, and 8% at worst). A barrier depends steeply on the lattice. Repeats with other shakes and four times the search found no lower form, and moved the relaxed barriers by up to 0.2 meV a cell in SnS, GeSe and In₂Se₃, and 2.5 meV (0.9%) in CuInP₂S₆.", "In an early sample, Quantum ESPRESSO differs from VASP by 0.1% (2 cases, mostly below, and 0.8% at worst) in the polarisation, and 3.0% (2 cases, and 47% at worst) in the barrier. Each such percentage is the sum of the differences' sizes over the sum of the values'. A later case can differ by more than the sample's worst.", "Band edges and gaps weren't checked against measurements. These methods' gaps, HSE06's included, are usually under a free layer's quasiparticle gap."], "doubts": ["Some of these results are doubtful; see the notes after them."], "verdict": {"r²SCAN+rVV10": "The polar form is a local minimum.", "r²SCAN": "The polar form is a local minimum.", "PBEsol": "It has no polar well of 0.1 meV a cell or more.", "LDA": "It has no polar well of 0.1 meV a cell or more.", "methods_agree_on_whether_it_has_a_stable_polar_form": "no"}, "form_relaxed_from_a_polar_start": {"r²SCAN+rVV10": {"lattice_A": [4.302, 4.009], "thickness_A": 3.2, "polar_shift_A": 0.253}, "r²SCAN": {"lattice_A": [4.424, 3.992], "thickness_A": 3.12, "polar_shift_A": 0.323}, "PBEsol": {"lattice_A": [4.067, 4.068], "thickness_A": 3.29, "polar_shift_A": 0.002}, "LDA": {"lattice_A": [4.029, 4.03], "thickness_A": 3.3, "polar_shift_A": 0.001}, "r²SCAN+rVV10_bonds_A": ["Sn: 1 Se at 2.70, 2 Se at 2.81, 2 Se at 3.17"], "tension_along_x_and_y_N_per_m": {"r²SCAN+rVV10": [-1.37, -2.29], "r²SCAN": [-1.48, -2.5], "PBEsol": [-1.74, -1.74], "LDA": [-1.54, -1.53]}, "polarisation_pC_per_m": {"r²SCAN+rVV10": 247.0, "r²SCAN": 307.0, "HSE06": 247.0}, "effective_charge_e": {"r²SCAN+rVV10": 5.3, "r²SCAN": 5.2, "HSE06": 5.3}, "gap_eV": {"r²SCAN+rVV10": 1.105, "r²SCAN": 1.125, "PBEsol": 0.919, "PBEsol with spin–orbit coupling": 0.896, "LDA": 0.891, "HSE06": 1.409}, "valence_and_conduction_edges_against_the_vacuum_above_eV": {"r²SCAN+rVV10": [-4.402, -3.298], "r²SCAN": [-4.397, -3.272], "PBEsol": [-4.232, -3.313], "PBEsol with spin–orbit coupling": [-4.226, -3.33], "LDA": [-4.406, -3.514], "HSE06": [-4.481, -3.072]}, "their_places": {"r²SCAN+rVV10": ["0.74 of the way from Γ to X", "Γ"], "PBEsol with spin–orbit coupling": ["0.70 of the way from Γ to Y", "Γ"], "HSE06": ["0.75 of the way from Γ to X", "0.80 of the way from Γ to Y"]}}, "other_forms'_energies_on_that_lattice_meV_per_cell": {"with no polar shift": {"r²SCAN+rVV10": 21.2, "r²SCAN": 53.62, "PBEsol": 0.0, "LDA": 0.0, "HSE06": 21.21}, "with the shift turned along y": {"r²SCAN+rVV10": "relaxes to no shift", "r²SCAN": "relaxes to no shift"}, "with the cell's two metals shifted opposite ways": {"r²SCAN+rVV10": 21.27, "r²SCAN": 47.66, "PBEsol": "relaxes to no shift", "LDA": "relaxes to no shift"}, "relaxed from a start with the two planes slid opposite ways, and the metals close together between the chalcogens": {"r²SCAN+rVV10": 248.49, "r²SCAN": 207.29, "PBEsol": 274.9, "LDA": 309.44}}, "reversal_with_the_lattice_held": {"barrier_meV_per_cell": {"r²SCAN+rVV10": 21.24, "r²SCAN": 49.2, "HSE06": 21.21}, "methods_agree_that_the_top_is_above_the_polar_form": "yes", "route": {"r²SCAN+rVV10": "By the form with no polar shift, which is its top to within 0.5 meV.", "r²SCAN": "By the form with the cell's two metals shifted opposite ways, with a top on each side of that."}, "r²SCAN+rVV10_path": {"note": "The second half is the first one's image.", "distance_over_all_atoms_A": [0.0, 0.06, 0.14, 0.21, 0.27, 0.34], "energy_meV_per_cell": [0.0, 2.8, 10.6, 18.4, 21.2, 21.2], "polar_shift_A": [0.25, 0.21, 0.14, 0.07, 0.01, 0.0], "bonds_at_the_top_A": ["Sn: 1 Se at 2.69, 1 Se at 2.92, 1 Se at 2.94, 1 Se at 3.01, 1 Se at 3.02", "Sn: 1 Se at 2.69, 1 Se at 2.94, 1 Se at 2.96, 1 Se at 2.99, 1 Se at 3.00"], "largest_force_left_at_the_top_eV_per_A": 0.016}}, "r²SCAN+rVV10_structure_relaxed_from_a_polar_start": {"cell_A": [[4.3021, 0.0, 0.0], [0.0, 4.0087, 0.0], [0.0, 0.0, 17.0]], "fractional_positions": {"Sn": "0.0748 0.0000 0.5942; 0.5748 0.5000 0.4058", "Se": "0.5160 0.5000 0.5641; 0.0160 0.0000 0.4359"}}, "notes_on_the_results": {"doubts": ["In PBEsol and LDA the form with slid planes has little or no gap, so its energy depends more on the k-mesh."]}, "run_times": ["r²SCAN+rVV10 relaxation in VASP, 10 runs (4 atoms): 336 to 1,899 s each on 16 vCPUs (AMD EPYC, Intel Xeon).", "r²SCAN+rVV10 single point and bands in VASP (4 atoms): 137 s on 32 vCPUs (AMD EPYC).", "r²SCAN+rVV10 elastic band in VASP (4 atoms): 829 s on 32 vCPUs (AMD EPYC).", "r²SCAN+rVV10 Berry phases in VASP (4 atoms): 384 s on 32 vCPUs (AMD EPYC).", "r²SCAN relaxation in VASP, 8 runs (4 atoms): 285 to 1,078 s each on 16 vCPUs (AMD EPYC, Intel Xeon).", "r²SCAN single point and bands in VASP (4 atoms): 63 s on 32 vCPUs (AMD EPYC).", "r²SCAN elastic band in VASP (4 atoms): 1,018 s on 32 vCPUs (AMD EPYC).", "r²SCAN Berry phases in VASP (4 atoms): 319 s on 32 vCPUs (AMD EPYC).", "PBEsol relaxation in VASP, 5 runs (4 atoms): 54 to 509 s each on 8 vCPUs (AMD EPYC, Intel Xeon).", "PBEsol single point and bands in VASP (4 atoms): 61 s on 16 vCPUs (AMD EPYC).", "PBEsol single point and bands with spin–orbit coupling in VASP (4 atoms): 218 s on 32 vCPUs (AMD EPYC).", "PBEsol relaxation in VASP (4 atoms): 281 s on 16 vCPUs (AMD EPYC).", "LDA relaxation in VASP, 5 runs (4 atoms): 34 to 470 s each on 8 vCPUs (AMD EPYC, Intel Xeon).", "LDA single point and bands in VASP (4 atoms): 73 s on 16 vCPUs (AMD EPYC).", "LDA relaxation in VASP (4 atoms): 128 s on 16 vCPUs (AMD EPYC).", "HSE06 single point in VASP, 3 runs (4 atoms): 467 to 716 s each on 32 vCPUs (AMD EPYC, Intel Xeon).", "r²SCAN+rVV10 single points with spin in VASP, 2 runs (4 atoms): 270 to 411 s each on 16 vCPUs (Intel Xeon).", "HSE06 Berry phases in VASP (4 atoms): 888 s on 16 vCPUs (Intel Xeon)."]}